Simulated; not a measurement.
{"formula": "Rb3PuF6", "space_group": "C2", "property": "magnetic ground state among collinear orders", "method": {"name": "r²SCAN", "program": "dft", "known_error": "On compounds of Ce, Yb and the actinides in our tests, it told rightly whether a magnet has a net moment or is an antiferromagnet in 29 of 41, and gave moments to 30 of 43 that have no magnetic order."}, "notes": ["The moments are spins alone, and a site's is that within a sphere whose radius is about 0.4 of its atom's shortest bond.", "The values with spin–orbit coupling rest on a further run, with no atom moved and the spins started along c. All the others leave it out. A small change in an actinide's spin doesn't show that the coupling matters little.", "A partly filled 5f shell has several states in r²SCAN, and a calculation can end in one that is up to 0.1 eV per atom above the lowest, with another gap and another ranking of the magnetic orders.", "The moments on plutonium are the spins alone, without the orbital moment, which opposes the spin and is usually as large or larger. The real moments on plutonium, and their order, may be quite different, or they may vanish. With five 5f electrons plutonium's real moment is about 1 μB at most, and with six it is zero, so a larger spin here doesn't mean a larger real moment.", "r²SCAN puts the filled 5f levels of plutonium too high and the empty ones too low, so the real gap may be much wider than r²SCAN's, as it was by 1.5 to 2 eV in our tests of three dioxides.", "With spin–orbit coupling a gap in r²SCAN is usually too narrow, so it needn't be nearer the real one than the gap without."], "caution": "Some of these results are doubtful; see the notes after them.", "values": {"magnetic_order": "ferromagnetic", "kind_of_order_is_decided_in_this_method": false, "net_moment_μB_per_formula_unit": 5.0, "magnetisation_T": 0.27, "site_moments_μB": {"Pu": 4.36}, "with_spin_orbit": {"sizes_of_spin_moments_μB": {"Pu": 4.21}, "net_spin_moment_μB_per_formula_unit": 4.86}, "without_it_on_the_same_k_points": {"sizes_of_spin_moments_μB": {"Pu": 4.36}, "net_spin_moment_μB_per_formula_unit": 5.0}, "list_of_orders": [{"order": "spins opposed in half of the Pu–Pu pairs at 6.74 Å, 2/3 at 6.77 Å and none at 6.82 Å", "energy_meV_per_magnetic_atom": -0.1}, {"order": "spins opposed in all of the Pu–Pu pairs at 6.74 Å, none at 6.77 Å and all at 6.82 Å", "energy_meV_per_magnetic_atom": -0.1}, {"order": "spins opposed in half of the Pu–Pu pairs at 6.74 Å, 2/3 at 6.77 Å and all at 6.82 Å", "energy_meV_per_magnetic_atom": 0.0}, {"order": "spins opposed in all of the Pu–Pu pairs at 6.74 Å, 2/3 at 6.77 Å and none at 6.82 Å", "energy_meV_per_magnetic_atom": 0.0}, {"order": "parallel spins", "energy_meV_per_magnetic_atom": 0}]}, "structure": {"cell": {"a": 11.649, "b": 6.765, "c": 6.818, "beta": 125.29}, "sites": [["Rb", "2a", 0, 0, 0], ["Rb", "4c", 0.2491, 0.9786, 0.7276], ["Pu", "2b", 0, 0.5045, 0.5], ["F", "4c", 0.0718, 0.2631, 0.3617], ["F", "4c", 0.0749, 0.7199, 0.3395], ["F", "4c", 0.2205, 0.5729, 0.8453]], "relaxed_in": "r²SCAN", "starting_structure": "a calculated one from the Alexandria database"}, "ground_state": {"method": "r²SCAN", "program": "dft", "energy_above_hull_meV_per_atom": 36}, "notes_on_the_results": {"notes": ["By their coarse meshes of k-points, the list's energies can be several meV off.", "The lowest orders that were compared lie within 1 meV per magnetic atom of each other, so in this method the crystal would order only below about 10 K, if at all, unless other pairs of spins couple more strongly.", "Another structure of this formula, one from Alexandria in space group P2_1/c, lies 6 meV per atom below the crystal.", "The magnetic order is undecided, since the lowest states are too close to rank with confidence. One of them has opposed spins and no net moment, and the values are for another.", "This is the lowest state found from six collinear starts. The list's distances and energies, per Pu, are from rougher runs with fewer k-points, on the structure relaxed from parallel spins. With the full k-points, and relaxed only where that promised a gain, the best other state lies within 0.1 meV per Pu of it. The list leaves out further states, from 0.0 up."]}}